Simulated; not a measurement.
{"formula": "CsSbSe2", "space_group": "P2_1/c", "property": "relaxed structure and ground state", "method": {"name": "vdW-DF2", "program": "VASP 6.6.1", "in_general": "The crystal is relaxed with density functional theory in VASP, a plane-wave PAW code, using vdW-DF2, a nonlocal van der Waals functional, with spin. DFT starts from a learned potential's guess (PET-MAD or PET-OMat) where that lies near the starting structure, and from the starting structure too where the guess goes far. A few collinear magnetic orders are tried wherever a moment survives, and the relaxation keeps the starting symmetry unless such an order lowers it. All this is at 0 K, for perfectly ordered crystals, without zero-point energy, spin–orbit coupling or a Hubbard U. VASP gives the energies, forces and stresses, and our own optimiser moves the atoms and the cell, with the stress corrected for the finite cutoff."}, "values": {"volume_Å3_per_atom": 40.53, "density_g_per_cm3": 4.23, "formation_energy_eV_per_atom": -0.774, "band_gap_eV": 1.07, "least_direct_gap_eV": 1.14, "magnetic_order": "none"}, "structure": {"cell": {"a": 8.244, "b": 10.393, "c": 7.717, "beta": 101.23}, "sites": [["Cs", "4e", 0.1554, 0.5669, 0.2849], ["Sb", "4e", 0.3981, 0.1586, 0.3432], ["Se", "4e", 0.1823, 0.248, 0.5364], ["Se", "4e", 0.3071, 0.5822, 0.7997]], "relaxed_in": "vdW-DF2", "starting_structure": "a measured one from the Crystallography Open Database", "before_relaxation": {"space_group": "P2_1/c", "cell": {"a": 15.47, "b": 10.161, "c": 7.422, "beta": 102.07}, "sites": [["Cs", "4e", 0.1638, 0.061, 0.2057], ["Cs", "4e", 0.3268, 0.5705, 0.2808], ["Sb", "4e", 0.0443, 0.6689, 0.1373], ["Sb", "4e", 0.4498, 0.1643, 0.3532], ["Se", "4e", 0.0854, 0.0627, 0.7108], ["Se", "4e", 0.1523, 0.7426, 0.9416], ["Se", "4e", 0.3315, 0.2482, 0.0303], ["Se", "4e", 0.4061, 0.5771, 0.8084]]}}, "measured": ["Measured at an unlisted temperature: a = 15.470 Å, b = 10.161 Å, c = 7.422 Å and β = 77.93° (Doklady Akademii Nauk SSSR 252, 872, 1980; COD 1540205). The relaxed volume is 13.7% larger. The relaxed crystal is more symmetric than the measured one: its cell's shape differs by strains of up to 2.5%, and its atoms are displaced by up to 0.28 Å. The measured crystal has twice as many atoms in its primitive cell."], "notes_on_the_results": {"notes": ["Relaxed CsSbSe₂: space group P2_1/c, 16 atoms in the primitive cell, 40.53 Å³ per atom, 4.23 g/cm³", "The crystal began in space group P2_1/c with 32 atoms in the primitive cell, and ended within 0.03 Å of this higher symmetry.", "Neighbours: Cs has 8 Se at 3.82 to 4.18 Å and 1 Sb at 4.10 Å [1 more Se at 4.86 Å]. Sb has 4 Se (3 at 2.62 to 2.84 and 1 at 3.39 Å) [SbSe₄, with angles of 88 to 172°; 1 more Se at 3.93 Å]. Se1 has 2 Sb at 2.70 and 2.84 Å (102° apart) and 4 Cs at 3.82 to 3.85 Å. Se2 has 2 Sb at 2.62 and 3.39 Å (89° apart) and 4 Cs at 3.85 to 4.18 Å.", "DFT ends in this structure both from the starting structure and from a learned potential's guess.", "Formation energy: −0.774 eV per atom, from bcc Cs (space group Im-3m), rhombohedral Sb (space group R-3m) and trigonal Se (space group P3_121).", "Magnetism: no moments survive from a start with parallel spins.", "Band gap (vdW-DF2): 1.07 eV, indirect, from a point near k = (0.53, 0, −0.31) to the zone-boundary point k = (0.5, 0, 0). At their nearest, the two edges' k-points lie 0.25 Å⁻¹ apart. The least direct gap is 1.14 eV, at the zone-boundary point k = (0.5, 0, 0). Here k is in the reciprocal axes of the conventional cell."]}, "run_times": {"this_calculation": ["The learned potential PET-MAD, first guess at the structure, which DFT may not use (32 atoms): 12 s on 4 vCPUs (AMD EPYC).", "VASP, vdW-DF2 single point, 3 runs (spin-polarised, light settings): from 83 s (16 atoms, 8 k-points) to 4.4 min (32 atoms, 4 k-points) on 32 vCPUs, summing to 9.4 min.", "The learned potential PET-OMat, finite-difference Hessian to precondition DFT's relaxation, 7 runs: from 11 s to 19 s (both of those: 32 atoms) on 4 vCPUs (AMD EPYC), summing to 1.9 min.", "VASP, vdW-DF2 relaxation, 7 runs: from 4.1 min (16 atoms, 8 k-points, 4 steps) to 31 min (32 atoms, 16 k-points, 4 steps) on 32 vCPUs, summing to 1.9 h.", "VASP, vdW-DF2 single point with band energies (16 atoms, 16 k-points, bands at 151 k-points): 14 min on 32 vCPUs (AMD EPYC).", "Together these used 75 vCPU-hours."]}}